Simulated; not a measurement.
{"formula": "C9H4CoN2O4", "space_group": "P2_1/c", "property": "effective masses", "method": {"name": "r²SCAN+rVV10 without spin–orbit coupling or phonons, as the bare bands' conductivity masses, averaged over each edge's carriers at 300 K", "program": "The DFT code and BoltzTraP2 26.3.1"}, "notes": ["A carrier's mass is the harmonic mean over directions.", "The distance to the next band is the least at one k-point, among the states within 0.1 eV of the edge.", "The moments are held in their order, which a real crystal may have lost at 300 K. Another order, even of nearly the same energy, can halve or double a heavy mass.", "Values are capped at 50 mₑ. A heavier mass is only rough, and the interpolation's noise can make it far too light.", "Coordinates of k are in the reciprocal axes of the conventional cell.", "The remaining notes are on the crystal's structure and ground state.", "Without a U, the gap in r²SCAN+rVV10 of a compound with moments on an open d shell can be several times too narrow.", "r²SCAN+rVV10 can choose the wrong magnetic order, or give one to a crystal that really has none."], "caution": "Some of these results are doubtful; see the notes after them.", "values": {"electron_mass_mₑ": 22, "electron_masses_by_direction_mₑ": {"at 13° from the normal to the bc plane": 16, "along b": 18, "at 13° from c": "over 50"}, "electron_mass_within_layers_mₑ": 17, "electron_density_of_states_mass_mₑ": 10, "effective_density_of_conduction_states_at_300_K_per_cm3": 8e+20, "conduction_bottom_at": "zone-boundary point k = (0, 0.5, 0)", "distance_to_the_next_conduction_band_of_its_spin_eV": 0.0, "hole_mass_mₑ": 30, "hole_masses_by_direction_mₑ": {"along b": 12, "at 15° from the normal to the bc plane": "over 50", "at 15° from c": "over 50"}, "hole_mass_within_layers_mₑ": 20, "hole_density_of_states_mass_mₑ": 12, "effective_density_of_valence_states_at_300_K_per_cm3": 1.1e+21, "valence_top_at": "Γ", "distance_to_the_next_valence_band_of_its_spin_eV": 0.0}, "structure": {"cell": {"a": 9.899, "b": 5.936, "c": 15.555, "beta": 122.48}, "sites": [["Co", "4e", 0.0808, 0.2217, 0.3273], ["C", "4e", 0.1287, 0.5926, 0.4681], ["C", "4e", 0.1854, 0.052, 0.7029], ["C", "4e", 0.2524, 0.6196, 0.8058], ["C", "4e", 0.3487, 0.0984, 0.04], ["C", "4e", 0.3503, 0.5028, 0.2901], ["C", "4e", 0.3788, 0.6019, 0.5964], ["C", "4e", 0.3803, 0.7074, 0.3439], ["C", "4e", 0.4693, 0.243, 0.5714], ["C", "4e", 0.472, 0.1525, 0.8179], ["O", "4e", 0.071, 0.0591, 0.7218], ["O", "4e", 0.1381, 0.6223, 0.7135], ["O", "4e", 0.1609, 0.0936, 0.6182], ["O", "4e", 0.2666, 0.0286, 0.3688], ["N", "4e", 0.1898, 0.098, 0.9591], ["N", "4e", 0.2364, 0.7172, 0.548], ["H", "4e", 0.0066, 0.6465, 0.4181], ["H", "4e", 0.2126, 0.6324, 0.0701], ["H", "4e", 0.4467, 0.084, 0.5323], ["H", "4e", 0.4497, 0.1921, 0.2757]], "relaxed_in": "r²SCAN+rVV10", "starting_structure": "a measured one from the Crystallography Open Database"}, "ground_state": {"method": "r²SCAN+rVV10", "program": "dft", "energy_above_hull_meV_per_atom": 174, "magnetic_order": "antiferromagnetic"}, "notes_on_the_results": {"notes": ["Electrons, whose edge lies at the zone-boundary point k = (0, 0.5, 0): 16.0 mₑ at 13° from the normal to the bc plane, 18.1 along b and 57 at 13° from c, with a harmonic mean of 22.2. Within the layers the mass runs from 16.1 mₑ at 16° from the normal to the bc plane to 18.1 along b, with a harmonic mean of 17.0. Their density-of-states mass, with all bands and valleys, is 10.1 mₑ. At the edge's own wavevector, the next band of its spin lies 0.06 eV higher. Among the states within 0.1 eV of the edge, that vertical distance falls to zero.", "Holes, whose edge lies at Γ: 12.2 mₑ along b, 58 at 15° from the normal to the bc plane and 460 at 15° from c, with a harmonic mean of 29.5. Within the layers the mass runs from 12.2 mₑ along b to 58 at 16° from the normal to the bc plane, with a harmonic mean of 20.1, or 19.6 with the heavier counted as 50. Their density-of-states mass, with all bands and valleys, is 12.4 mₑ. At the edge's own wavevector, the next band of its spin lies 0.03 eV lower. Among the states within 0.1 eV of the edge, that vertical distance falls to zero.", "The gap of these bands, 1.83 eV, is well under HSE06's, 4.06, but HSE06 can overstate the gaps of such compounds, so either may be the nearer.", "A check of the slopes at some points suggests that the interpolation makes the electrons about 13% too heavy."], "on_the_method": {"known_error": "We have no test on magnets or on bands as narrow as its electrons' and holes', whose masses depend strongly on the functional, and whose real carriers often hop as small polarons."}}, "run_times": {"this_property": ["r²SCAN+rVV10 single point with band energies, 4 runs (80 atoms, 60 k-points, spin-polarised): from 1.8 min (bands at 28 k-points) to 11 min (bands at 320 k-points) on 16 vCPUs (AMD EPYC), summing to 26 min.", "BoltzTraP2, band interpolation and Boltzmann transport (80 atoms, 14 bands, 87 irreducible k-points): 3 s on 4 vCPUs (AMD EPYC).", "Together these used 6.8 vCPU-hours."]}}